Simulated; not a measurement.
{"formula": "Cs5TcO4Cl2", "space_group": "Amm2", "property": "relaxed structure and formation energy", "method": {"name": "r²SCAN+rVV10", "program": "dft"}, "notes": ["A learned potential took the relaxation's first steps, and DFT finished it. No distortion of lower symmetry was looked for, except any that an order of spins or orbitals brings, so the crystal may be unstable against one.", "The hull is built from a list of measured and predicted phases of these elements, in the same method. Most of those were relaxed by a learned potential and then loosely by DFT, which in a few left the potential's cell as it was.", "In our tests the cohesive energies of 22 transition metals missed by 0.4 eV per atom on average, and a compound carries its elements' errors in proportion.", "The density takes Tc's mass number as 98.", "A label such as Cs1 counts that element's sites, in the structure's order.", "The formation energy is relative to bcc Cs, hcp Tc, O₂ molecules and Cl₂ molecules.", "Our list of phases has no other structure of this formula, so none was compared.", "Technetium has no stable isotope, so this crystal is radioactive.", "Its gap is called direct or indirect in the zone of the magnetic cell, which is twice as large as the crystal's primitive cell and folds its bands.", "Without a U, the gap in r²SCAN+rVV10 of a compound with moments on an open d shell can be several times too narrow.", "r²SCAN+rVV10 can choose the wrong magnetic order, or give one to a crystal that really has none."], "caution": "Some of these results are doubtful; see the notes after them.", "structure": {"cell": {"a": 9.205, "b": 10.589, "c": 7.094}, "sites": [["Cs", "2a", 0, 0, 0], ["Cs", "8f", 0.2949, 0.1825, 0.368], ["Tc", "2b", 0.5, 0, 0.8707], ["O", "4c", 0.3387, 0, 0.0212], ["O", "4e", 0.5, 0.1354, 0.7062], ["Cl", "4d", 0, 0.1904, 0.6342]], "relaxed_in": "r²SCAN+rVV10", "before_relaxation": {"source": "a calculated one from the Alexandria database", "space_group": "Amm2", "cell": {"a": 9.319, "b": 11.036, "c": 7.392}, "sites": [["Cs", "2a", 0, 0, 0], ["Cs", "8f", 0.294, 0.1836, 0.4082], ["Tc", "2b", 0.5, 0, 0.9222], ["O", "4c", 0.3398, 0, 0.0719], ["O", "4e", 0.5, 0.1347, 0.768], ["Cl", "4d", 0, 0.2077, 0.6708]]}}, "values": {"formation_energy_eV_per_atom": -1.896, "energy_above_hull_meV_per_atom": 80, "cohesive_energy_eV_per_atom": 3.94, "band_gap_eV": 1.54, "gap_is_direct": false, "least_direct_gap_eV": 1.6, "density_g_per_cm3": 4.31, "volume_Å3_per_atom": 28.81, "magnetic_order": "antiferromagnetic", "kind_of_order_is_decided_in_this_method": false, "net_moment_μB_per_formula_unit": 0.0, "dimensions_of_bonding": 3, "is_polar": true, "nearest_neighbours_Å": {"Tc–O": 1.83, "Cs–O": 2.93, "Cs–Cl": 3.29}, "neighbours": {"Cs1": "2 O at 3.12 Å and 4 Cl (2 at 3.29 and 2 at 3.41 Å)", "Cs2": "4 O (3 at 2.93 to 3.15 and 1 at 3.56 Å) and 2 Cl at 3.31 and 3.45 Å", "Tc": "4 O (2 at 1.83 and 2 at 1.85 Å) [TcO₄ tetrahedron, angles 102 to 112°]", "O1": "1 Tc at 1.83 Å and 5 Cs (1 at 3.12, 2 at 3.15 and 2 at 3.56 Å)", "O2": "1 Tc at 1.85 Å and 4 Cs (2 at 2.93 and 2 at 3.09 Å)", "Cl": "6 Cs at 3.29 to 3.45 Å"}, "shortest_distances_of_other_pairs_Å": {"Cs–Cs": 3.78, "Cs–Tc": 3.86}, "lowest_mixture_of_other_formulas": [{"formula": "Cs3TcO4", "space_group": "Pnma", "share_of_atoms": 0.667, "formation_energy_eV_per_atom": -1.793, "structure_is_by_analogy": true}, {"formula": "CsCl", "space_group": "Pm-3m", "share_of_atoms": 0.333, "formation_energy_eV_per_atom": -2.341, "structure_is_from": "the Materials Project"}], "energy_above_that_mixture_meV_per_atom": 80}, "notes_on_the_results": {"notes": ["The lowest orders that were compared lie within 1 meV per magnetic atom of each other, so in this method the crystal would order only below about 10 K, if at all, unless other pairs of spins couple more strongly.", "The crystal's relaxation moved far from the starting structure.", "The magnetic order is undecided, since the lowest states are too close to rank with confidence."], "on_the_method": {"known_error": "On compounds with a large volume per atom in our tests, it missed measured formation enthalpies by 0.06 eV per atom and volumes by 1.7% on average. Its competing phases and elements may have used any of our builds. Put on one zero, their energies agreed within 0.13 meV per atom in nine of ten, but about one magnetic run in fifty ended in another state."}}, "run_times": {"relaxation_and_ground_state": ["The learned potential PET-MAD, first guess at the structure, which DFT may not use (12 atoms): 14 s on 4 vCPUs (AMD EPYC).", "r²SCAN+rVV10 single point, 10 runs: from 12 s (12 atoms, 24 k-points, spin-polarised, light settings) to 44 s (12 atoms, 32 k-points, spin-polarised) on 4 vCPUs (Intel Xeon), summing to 4.2 min.", "r²SCAN+rVV10 single point, 5 runs (spin-polarised): from 13 s (24 atoms, 18 k-points, light settings) to 2.8 min (24 atoms, 64 k-points) on 16 vCPUs (Intel Xeon), summing to 3.9 min.", "r²SCAN+rVV10 relaxation (12 atoms, 48 k-points, spin-polarised, 7 steps): 39 s on 16 vCPUs (Intel Xeon).", "r²SCAN+rVV10 single point with band energies, 2 runs (24 atoms, 64 k-points, spin-polarised): 22 s (bands at 16 k-points) and 1.8 min (bands at 68 k-points) on 16 vCPUs.", "Together these used 2.1 vCPU-hours."]}}